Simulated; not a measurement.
{"formula": "YScO3", "space_group": "Ibca", "property": "point defect", "of": {"defect": "Y on Sc's site", "site": ["Sc", "8c", 0.4626, 0, 0.25]}, "method": {"name": "DD-RSH-CAM supercell at one k-point, with the atoms relaxed from where r²SCAN left them after a search in PBEsol, and corrected for its size, with r²SCAN's changes of energy in a larger supercell of 160 atoms", "program": "VASP 6.6.1, with our DFT code for the band gap and the permittivities, and pydefect 0.10.1 for the correction", "known_error": "This sort of defect wasn't checked systematically, but donors' levels deeper than 0.1 eV were 0.4 eV from measured ones on average, and anion vacancies' 0.2 eV; those tests had no larger supercell and no relaxation in the hybrid."}, "notes": ["The remaining notes are on the crystal's structure and ground state.", "The gap in r²SCAN is typically 20 to 30% too narrow, by our tests."], "caution": "Some of these results are doubtful; see the notes after them.", "structure": {"cell": {"a": 10.187, "b": 10.213, "c": 10.293}, "sites": [["Y", "8d", 0.25, 0.0322, 0], ["Y", "8e", 0, 0.25, 0.0361], ["Sc", "8b", 0.25, 0.25, 0.25], ["Sc", "8c", 0.4626, 0, 0.25], ["O", "16f", 0.1098, 0.1505, 0.8744], ["O", "16f", 0.1163, 0.1082, 0.1616], ["O", "16f", 0.1577, 0.1224, 0.6182]], "relaxed_in": "r²SCAN", "starting_structure": "an ordered model of a disordered alloy, made by putting other elements into a structure from the Materials Project or the Crystallography Open Database and relaxing it with the learned potential PET-OMat"}, "values": {"host_band_gap_eV": 6.94, "stable_charges": null, "transition_levels": [{"charges": "+2/0", "above_valence_band_eV": null, "below_conduction_band_eV": null}, {"charges": "0/-1", "above_valence_band_eV": 6.27, "below_conduction_band_eV": 0.68}, {"charges": "-1/-2", "above_valence_band_eV": null, "below_conduction_band_eV": null}]}, "ground_state": {"method": "r²SCAN", "program": "our DFT code", "energy_above_hull_meV_per_atom": 38, "magnetic_order": "none"}, "notes_on_the_results": {"notes": ["Charges from +2 to −2 were calculated, in a supercell of 80 atoms whose images lie 10.2 Å apart. There, at one mean-value k-point, away from Γ, VASP relaxed 55 defect structures with PBEsol, and then, with r²SCAN, the best at each charge that the defect held. A relaxation stops, often at its first step in the second functional, once it is predicted to gain under 4 meV more in the first or 8 meV in the second, and that gain is counted. One that runs out of steps may have up to 50 meV left. The size correction (after Kumagai and Oba) uses a static permittivity of 14.6 to 17.7 by axis. Each of two sites of Sc had its own search through the charges. The numbers here are for the site Sc2, on which the defect costs least in r²SCAN, to within 0.1 eV, in mid-gap.", "VASP then relaxed the perfect cell and five of the defect's structures in DD-RSH-CAM, on the same lattice. The perfect cell's atoms moved by up to 0.02 Å, which gained 0.06 eV, and the defect's structures were given the same moves beforehand. The valence-band top is the perfect cell's highest level, moved by r²SCAN's step from its k-point to the true top. The gap of 6.94 eV is DD-RSH-CAM's by our DFT code on r²SCAN's structure, plus the 0.01 eV by which relaxing widened it at the cell's k-point. DD-RSH-CAM's share of exact exchange falls from 100% at short range to 25% at long range, which is the inverse of the crystal's electronic permittivity, and is half way between at 0.3 Å.", "The study in r²SCAN has these doubts. At a charge of −2, but for the move of the conduction-band bottom to HSE06's, electrons are bound hardly more deeply than in the perfect crystal, if at all, and may lie on the host. So that charge isn't counted. A hole traps itself beside it by 0.46 eV, and in the perfect crystal by 0.61 eV, so the defect hardly binds it, and the energy and levels at a charge of +1 aren't counted. Whether a charge more negative than −1 is stable isn't known, since that turns on an energy that this method can't give. The hybrid started only from its structures, so a level beside a charge of +1 and −2 isn't settled here either.", "With r²SCAN, VASP also relaxed the states that are stable or nearly so in a larger supercell, of 160 atoms whose images lie 14.4 Å apart, and corrected them likewise. That changed their energies by +0.03 eV at +2, +0.02 eV at +1, 0.00 eV at 0, −0.02 eV at −1 and +0.13 eV at −2. DD-RSH-CAM wasn't run in that cell, and its energies at those charges are given the same changes. A still larger cell might move a level by up to as much again, either way.", "As the Fermi level rises through the gap, the defect's charge seems to go from +2 to 0, then −1, then −2. (+2/0) isn't settled, and came out 1.23 eV above the valence-band top and 5.71 eV below the conduction-band bottom. It takes more than one electron at once, but there the charge +1 lies 0.01 eV higher, so near that a negative U isn't shown. (0/−1) lies 6.27 eV above the valence-band top and 0.68 eV below the conduction-band bottom. (−1/−2) isn't settled, and came out 6.67 eV above the valence-band top and 0.28 eV below the conduction-band bottom.", "Counting from the valence-band top, the study from r²SCAN's energies, in HSE06's gap of 5.6 eV, has (+1/0) at 0.46 eV; (0/−1) at 5.18 eV; (−1/−2) at 5.40 eV. That puts (+1/0) 5.16 eV, (0/−1) 0.44 eV and (−1/−2) 0.22 eV below HSE06's conduction-band bottom. That study's energy at a charge of +1 isn't plain r²SCAN's, whose self-interaction tends to spread a carrier. The trapped hole's energy is taken from its orbital, as calculated in the same structure without that carrier. Not all of that study's levels are settled.", "At a charge of 0, it has 6 O at 2.21 to 2.29 Å, where Sc had 6 O at 2.12 to 2.21 Å. At a charge of −1, with one unpaired electron and 65% of the atoms' spin on three Y, it has 6 O at 2.20 to 2.35 Å, where Sc had 6 O at 2.12 to 2.21 Å. At a charge of −2, it has 6 O at 2.21 to 2.31 Å, where Sc had 6 O at 2.12 to 2.21 Å. At a charge of +2, it has 6 O at 2.18 to 2.22 Å, where Sc had 6 O at 2.12 to 2.21 Å, and 2 O atoms have moved 0.8 Å off their sites, and two O have formed a bond of 1.48 Å.", "The defect's own relaxation in DD-RSH-CAM gained 0.10 eV at +2, 0.05 eV at +1, 0.01 eV at 0, 0.02 eV at −1 and 0.04 eV at −2. With self-interaction taken out, the study in r²SCAN traps a hole 0.46 eV from the valence-band top, at a charge of +1. Methods can differ by half an eV or more on such a carrier, even on one structure.", "The following capture's numbers are only for information, and aren't settled, since one of its two states isn't counted as stable. At a charge of +2 the defect can capture an electron from the conduction-band bottom, which frees 5.70 eV. The atoms then move, by 6.9 amu^½ Å in mass-weighted distance, and give 4.86 eV to phonons, so the emission peaks at 0.84 eV. Of that relaxation, 0.42 eV is the correction for the cell's size, mostly for the ions' polarisation beyond it. The motion and its forces are only those within the cell. By the forces that set off that motion, the phonons' mean energy is 54 meV, and so the Huang–Rhys factor is 90. That makes the band 1.21 eV wide at half its height in the cold, and 1.37 eV at 300 K. The two states' parabolas cross 0.04 eV up, which is the classical barrier to capture without light. Any error in DD-RSH-CAM's gap passes into these energies. This capture is at the level (+2/+1), 1.24 eV above the valence-band top and 5.70 eV below the conduction-band bottom. That isn't among the levels above, since the state at a charge of +1 misses being stable by 0.01 eV where it comes nearest. In that state, with one unpaired electron and 87% of the atoms' spin on two O, it has 6 O at 2.21 to 2.33 Å, where Sc had 6 O at 2.12 to 2.21 Å.", "That near the conduction-band bottom, and at so high a charge, (−1/−2) may not lie in the gap at all, given the error of the correction for the cell's size.", "The levels on the other site are only for information, and are from r²SCAN's energies in the first supercell, counted from HSE06's valence-band top. On Sc1 it costs 0.01 eV more in mid-gap, and has (+1/0) at 0.64 eV; (0/−1) at 5.23 eV; (−1/−2) at 5.38 eV.", "An electron that might trap itself beside it wasn't sought. This Y has its usual valence at a charge of 0, so at −2 the last electrons may be trapped on the host's atoms beside it. This Y has no valence electron left to give once the defect's charge is 0, so at +2 the further holes are on the host's atoms. Only the nearest neighbours are listed, so longer bonds may be left out. An element's sites are numbered in the order in which the structure lists them.", "In the study in r²SCAN, the last electron at a charge of −1 is bound hardly more deeply, if at all, than one that traps itself in the perfect crystal, which gains 0.47 eV with its self-interaction avoided. So it may belong or pass to the host, and that charge may not be stable. In our tests on nine oxides of Zn, Cd or main-group metals, DD-RSH-CAM's gap was always wider than the measured one, by 0.7 eV on average. So this gap may be too wide, and levels may lie nearer one edge or both than is given.", "The remaining notes are on the crystal's structure and ground state.", "Another structure of this formula, one from the Materials Project in space group Pnma, lies 23 meV per atom below the crystal."]}, "run_times": {"this_property": ["Our DFT code, r²SCAN DFPT permittivity and Born charges with their ground state (40 atoms, 3×3×3 k-mesh, further k-points of its own for the field's response): 41 s on 16 vCPUs (AMD EPYC).", "Our DFT code, RPA@r²SCAN dielectric matrix at one q-point with its ground state (40 atoms, 1 k-point, 2,234 empty bands, 100 eV screening cutoff): 60 s on 16 vCPUs (AMD EPYC).", "Our DFT code, DD-RSH-CAM single point (40 atoms, 16 k-points): 99 s on 16 vCPUs (AMD EPYC).", "Our DFT code, DD-RSH-CAM's screened stand-in single point with band energies (40 atoms, 16 k-points, bands at 5 k-points): 3.8 min on 16 vCPUs (AMD EPYC).", "Our DFT code, r²SCAN single point (40 atoms, 3×3×3 k-mesh): 17 s on 4 vCPUs (AMD EPYC).", "Our DFT code, HSE06 single point with band energies (40 atoms, 16 k-points, bands at 5 k-points): 5.4 min on 16 vCPUs (Intel Xeon).", "Our DFT code, r²SCAN single point with band energies (40 atoms, 32 k-points, bands at 4 k-points): 28 s on 4 vCPUs (Intel Xeon 6975P-C).", "Our DFT code, r²SCAN DFPT Γ-point phonons, permittivity and Born charges with their ground state (40 atoms, 3×3×3 k-mesh, further k-points of its own for the field's response): 7 s on one H100 GPU.", "pydefect, finite-size charge corrections, 76 runs: 2 to 4 s each on 4 vCPUs (AMD EPYC), summing to 3.6 min.", "Its runs, timed or not, include those on the perfect crystal, and the semilocal search for the defect's structures."]}}